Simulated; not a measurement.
{"formula": "YGaO3", "space_group": "Pnma", "property": "point defect", "of": {"defect": "interstitial Ga"}, "method": {"name": "HSE06 supercell at one k-point, with the atoms held where r²SCAN left them after a search in PBEsol, and corrected for its size", "program": "VASP 6.6.1, with our DFT code for the band gap and the permittivities, and pydefect 0.10.1 for the correction", "known_error": "This sort of defect wasn't checked systematically, but donors' levels deeper than 0.1 eV were 0.3 eV from measured ones on average, and anion vacancies' 0.5 eV."}, "notes": ["Charges from +3 to +1 were calculated, in a supercell of 80 atoms whose images lie 10.5 Å apart. There, at one mean-value k-point, away from Γ, VASP relaxed eight defect structures with PBEsol, and then, with r²SCAN, the best at each charge that the defect held. A relaxation stops, often at its first step in the second functional, once it is predicted to gain under 4 meV more in the first or 8 meV in the second, and that gain is counted. One that runs out of steps may have up to 50 meV left. The size correction (after Kumagai and Oba) uses a static permittivity of 17.5 to 19.9 by axis.", "Each charge's spin was chosen in PBEsol, at a k-point that splits degenerate levels, so a higher one may be the true one. Only its likeliest places were calculated, so a lower one may have been missed. Only the nearest neighbours are listed, so longer bonds may be left out.", "The remaining notes are on the crystal's structure and ground state.", "The gap in r²SCAN is typically 20 to 30% too narrow, by our tests."], "caution": "Some of these results are doubtful; see the notes after them.", "structure": {"cell": {"a": 5.536, "b": 7.545, "c": 5.256}, "sites": [["Y", "4c", 0.0671, 0.25, 0.4821], ["Ga", "4a", 0, 0, 0], ["O", "4c", 0.4651, 0.25, 0.6057], ["O", "8d", 0.197, 0.5543, 0.6952]], "relaxed_in": "r²SCAN", "starting_structure": "a calculated one from the Materials Cloud three-dimensional crystals database, as copied in the data set Massive Atomic Diversity"}, "values": {"host_band_gap_eV": 5.82, "stable_charges": [3, 2, 1, 0], "further_charges_may_be_stable": true, "transition_levels": [{"charges": "+3/+2", "above_valence_band_eV": 3.92, "below_conduction_band_eV": 1.9}, {"charges": "+2/+1", "above_valence_band_eV": 4.97, "below_conduction_band_eV": 0.85}, {"charges": "+1/0", "above_valence_band_eV": null, "below_conduction_band_eV": null}]}, "ground_state": {"method": "r²SCAN", "program": "our DFT code", "energy_above_hull_meV_per_atom": 31, "magnetic_order": "none"}, "notes_on_the_results": {"notes": ["VASP then ran HSE06 on three of the defect's structures and on the perfect cell, with the atoms held. Those are the states that were stable in r²SCAN or might become so, and the hybrid hasn't tested any other charge. The valence-band top is the perfect cell's highest level, moved by r²SCAN's step from its k-point to the true top, and the gap of 5.8 eV is HSE06's by our DFT code.", "As the Fermi level rises through the gap, the defect's charge goes from +3 to +2, then +1, then 0. (+3/+2) lies 3.92 eV above the valence-band top and 1.90 eV below the conduction-band bottom. (+2/+1) lies 4.97 eV above the valence-band top and 0.85 eV below the conduction-band bottom. (+1/0) isn't settled: at a charge of 0, its electron might trap itself in so polar a crystal, and no distortion that would trap it was calculated. It isn't known whether the defect can turn negative.", "Counting from the valence-band top, the study from r²SCAN's energies, in the same gap, has (+3/+2) at 3.89 eV; (+2/+1) at 4.87 eV; (+1/0) not settled.", "At a charge of +3, it has 5 O at 1.78 to 2.08 Å. At a charge of +2, with one unpaired electron and 48% of the atoms' spin on two Ga, it has 4 O at 1.83 to 1.98 Å, and one Ga atom has moved 0.8 Å away from it. At a charge of +1, it has 4 O at 1.95 to 2.32 Å, and one Y atom has moved 0.8 Å away from it.", "HSE06 often makes so wide a gap too narrow, by a few tenths of an eV or, in the widest, by over 2 eV, so levels may lie further from one edge or both than is given, and one just inside the true gap may be missed."]}, "run_times": {"this_property": ["Our DFT code, r²SCAN single point (20 atoms, 54 k-points): 10 s on 4 vCPUs (AMD EPYC).", "Our DFT code, HSE06 single point with band energies (20 atoms, 24 k-points, bands at 2 k-points): 43 s on 16 vCPUs (AMD EPYC).", "Our DFT code, r²SCAN single point with band energies (20 atoms, 96 k-points, bands at 4 k-points): 16 s on 4 vCPUs (AMD EPYC).", "Our DFT code, r²SCAN DFPT Γ-point phonons, permittivity and Born charges with their ground state (20 atoms, 54 k-points, further k-points of its own for the field's response): 30 s on 16 vCPUs (AMD EPYC).", "pydefect, finite-size charge corrections, 14 runs: 2 to 3 s each on 4 vCPUs, summing to 38 s.", "Its runs, timed or not, include those on the perfect crystal, and the semilocal search for the defect's structures."]}}